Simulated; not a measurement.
{"formula": "TaSeS", "space_group": "P-3m1", "property": "relaxed structure and formation energy", "method": {"name": "r²SCAN+rVV10", "program": "dft", "known_error": "On layered crystals in our tests, it missed measured formation enthalpies by 0.08 eV per atom and volumes by 1.9% on average. Its competing phases and elements may have used any of our builds. Put on one zero, their energies agreed within 0.13 meV per atom in nine of ten, but about one magnetic run in fifty ended in another state."}, "notes": ["The values with spin–orbit coupling rest on a further run, with no atom moved and the spins started along c. All the others leave it out.", "The hull is built from a list of measured and predicted phases of these elements, in the same method. Most of those were relaxed by a learned potential and then loosely by DFT, which in a few left the potential's cell as it was.", "In our tests the cohesive energies of 22 transition metals missed by 0.4 eV per atom on average, and a compound carries its elements' errors in proportion.", "The states at the Fermi level are averaged over about 0.1 eV.", "The formation energy is relative to bcc Ta, trigonal Se and orthorhombic S₈.", "The magnetic orders were compared without spin–orbit coupling, which is strong on Ta, and can change which is lowest."], "caution": "Some of these results are doubtful; see the notes after them.", "values": {"formation_energy_eV_per_atom": -1.071, "energy_above_hull_meV_per_atom": 6, "cohesive_energy_eV_per_atom": 5.78, "band_gap_eV": 0.0, "states_at_fermi_level_per_eV_per_atom": 0.45, "unenhanced_sommerfeld_coefficient_mJ_per_K2_per_mol_of_atoms": 1.07, "density_g_per_cm3": 7.73, "volume_Å3_per_atom": 20.91, "magnetic_order": "ferromagnetic", "kind_of_order_is_decided_in_this_method": false, "net_moment_μB_per_formula_unit": 0.76, "formation_energy_with_spin_orbit_eV_per_atom": -1.069, "band_gap_with_spin_orbit_eV": 0.0, "states_at_fermi_level_with_spin_orbit_per_eV_per_atom": 0.59, "dimensions_of_bonding": 2, "is_polar": false, "nearest_neighbours_Å": {"Ta–S": 2.47, "Ta–Se": 2.6}, "neighbours": {"Ta": "3 S at 2.47 Å, 3 Se at 2.60 Å and 6 Ta at 3.39 Å [TaS₃Se₃ trigonal prism]", "Se": "3 Ta at 2.60 Å", "S": "3 Ta at 2.47 Å"}, "lowest_mixture_of_other_formulas": [{"formula": "Ta27S50", "space_group": "P1", "share_of_atoms": 0.513, "formation_energy_eV_per_atom": -1.245, "structure_is_from": "the Materials Project"}, {"formula": "TaSe2", "space_group": "P6_3/mmc", "share_of_atoms": 0.38, "formation_energy_eV_per_atom": -0.938, "structure_is_from": "the Materials Project"}, {"formula": "TaSe3", "space_group": "P2_1/m", "share_of_atoms": 0.107, "formation_energy_eV_per_atom": -0.762, "structure_is_from": "the Materials Project"}], "energy_above_that_mixture_meV_per_atom": 6}, "measured": ["Measured: band gap 0 eV (1T, a metal, no gap)."], "structure": {"cell": {"a": 3.392, "c": 12.592}, "sites": [["Ta", "2c", 0, 0, 0.2357], ["Se", "2d", "1/3", "2/3", 0.3716], ["S", "2d", "1/3", "2/3", 0.1163]], "relaxed_in": "r²SCAN+rVV10", "before_relaxation": {"source": "a calculated one from the Alexandria database", "space_group": "C2/m", "cell": {"a": 5.904, "b": 3.409, "c": 13.97, "beta": 90.22}, "sites": [["Ta", "4i", 0.0063, 0, 0.2681], ["Se", "4i", 0.3282, 0, 0.8557], ["S", "4i", 0.3261, 0, 0.6241]]}}, "notes_on_the_results": {"notes": ["DFT reaches this structure both by itself and after a learned potential has taken the relaxation's first steps. No distortion of lower symmetry was looked for, except any that an order of spins or orbitals brings, so the crystal may be unstable against one.", "The crystal's relaxation began in space group C2/m with 6 atoms in the primitive cell, and ended within 0.03 Å of the higher symmetry of space group P-3m1.", "Through its 3 Se and 3 S, Ta shares edges with 6 Ta.", "The strongest bonds, judged by their lengths, form layers, and the shortest contact between those is S–S at 3.52 Å.", "Another structure of this formula, one from our own calculations in space group Pmma, lies 4 meV per atom below the crystal, which counts as a tie, and has nearly the same volume.", "The magnetic order is undecided, since the lowest states are too close to rank with confidence. DFT often gives a metal weak moments that the real one lacks, so this one's may not be real."]}, "run_times": {"relaxation_and_ground_state": ["The learned potential PET-MAD, first guess at the structure, which DFT may not use (6 atoms): 13 s on 4 vCPUs (Intel Xeon).", "r²SCAN+rVV10 single point, 5 runs (6 atoms): from 5 s (64 k-points, spin-polarised) to 21 s (256 k-points, spin-polarised, light settings) on 4 vCPUs (AMD EPYC), summing to 50 s.", "r²SCAN+rVV10 single point, 15 runs (spin-polarised): from 5 s (6 atoms, 240 k-points, light settings) to 47 s (24 atoms, 72 k-points, light settings) on 16 vCPUs (AMD EPYC), summing to 3.3 min.", "r²SCAN+rVV10 relaxation, 8 runs: from 8 s (6 atoms, 128 k-points, spin-polarised, 2 steps) to 32 s (12 atoms, 192 k-points, spin-polarised, 7 steps) on 16 vCPUs (AMD EPYC), summing to 3.1 min.", "r²SCAN+rVV10 single point with band energies, 3 runs (6 atoms, 756 k-points, spin-polarised): from 15 s (bands at 50 k-points) to 25 s (bands at 483 k-points) on 16 vCPUs (AMD EPYC), summing to 58 s.", "r²SCAN+rVV10 single point with density of states (6 atoms, 200 k-points, 1,600-point k-mesh for the density of states, spin-polarised): 16 s on 16 vCPUs (AMD EPYC).", "r²SCAN+rVV10+SOC single point with density of states (6 atoms, 200 k-points, 1,600-point k-mesh for the density of states): 47 s on 16 vCPUs (AMD EPYC).", "Together these used 2.3 vCPU-hours."]}}